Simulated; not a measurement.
{"formula": "CaPd4Ag2", "space_group": "I4/mmm", "property": "electric field gradients and quadrupole couplings", "method": {"name": "r²SCAN", "program": "our DFT code", "known_error": "In our tests on 74 crystals, 83 quadrupole couplings of various elements lay typically 10% from the measured ones, and within 25% four times in five, though small ones can be far off."}, "notes": ["The gradients are for atoms at rest. Vzz is the tensor's principal value of largest size. A coupling is the size of eQVzz/h, for the isotope's tabulated quadrupole moment Q (Stone, IAEA, INDC(NDS)-0833, 2021).", "The gradient at Pd is what is left of large parts that cancel. In our repeats of gradients over 0.3 × 10²¹ V/m² that passed our other checks, our DFT code's and VASP's sizes differed by over a quarter at 3 of 36 sites of Pd and 12 of 55 of Pt."], "caution": "Some of these results are doubtful; see the notes after them.", "values": {"sites": {"Ca": {"Vzz_1e21_V_per_m2": 0.6, "asymmetry": 0.0, "Vzz_axis": "along c", "isotope": "43Ca", "quadrupole_coupling_size_MHz": 0.593, "highest_NQR_line_MHz": 0.127}, "Pd": {"Vzz_1e21_V_per_m2": 5.22, "asymmetry": 0.59, "isotope": "105Pd", "quadrupole_coupling_size_MHz": 83.3, "highest_NQR_line_MHz": 23.6}, "Ag": {"Vzz_1e21_V_per_m2": -0.98, "asymmetry": 0.0}}}, "structure": {"cell": {"a": 6.815, "c": 5.336}, "sites": [["Ca", "2a", 0, 0, 0], ["Pd", "8h", 0.3008, 0.3008, 0], ["Ag", "4d", 0, 0.5, 0.25]], "relaxed_in": "r²SCAN", "starting_structure": "a calculated one from the Alexandria database"}, "ground_state": {"method": "r²SCAN", "program": "our DFT code", "energy_above_hull_meV_per_atom": 70, "magnetic_order": "none"}, "notes_on_the_results": {"notes": ["At Pd and Ag, a coarser mesh of k-points may change the gradient by up to a quarter, or by 0.04 × 10²¹ V/m² where it is small."]}, "run_times": {"this_property": ["Our DFT code, r²SCAN single point with electric field gradients (7 atoms, 15×15×15 k-mesh): 10 s on 16 vCPUs (AMD EPYC).", "Our DFT code, r²SCAN single point with electric field gradients (7 atoms, 1,536 k-points): 17 s on 4 vCPUs (AMD EPYC).", "Together these used 3.8 vCPU-minutes."]}}